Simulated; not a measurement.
{"formula": "La2YSe4", "space_group": "Cmcm", "property": "relaxed structure and formation energy", "method": {"name": "r²SCAN+rVV10", "program": "dft"}, "notes": ["A learned potential took the relaxation's first steps, and DFT finished it. No distortion of lower symmetry was looked for, except any that an order of spins or orbitals brings, so the crystal may be unstable against one.", "The hull is built from a list of measured and predicted phases of these elements, in the same method. Most of those were relaxed by a learned potential and then loosely by DFT, which in a few left the potential's cell as it was.", "In our tests the cohesive energies of 22 transition metals missed by 0.4 eV per atom on average, and a compound carries its elements' errors in proportion.", "The states at the Fermi level are averaged over about 0.1 eV.", "A label such as Se1 counts that element's sites, in the structure's order.", "The formation energy is relative to double hcp La, hcp Y (ferromagnetic in r²SCAN+rVV10, unlike the real metal; the moments lower that metal by about 40 meV per Y atom) and trigonal Se.", "Our list of phases has no other structure of this formula, so none was compared."], "values": {"formation_energy_eV_per_atom": -2.18, "energy_above_hull_meV_per_atom": 108, "cohesive_energy_eV_per_atom": 5.55, "band_gap_eV": 0.0, "states_at_fermi_level_per_eV_per_atom": 0.41, "unenhanced_sommerfeld_coefficient_mJ_per_K2_per_mol_of_atoms": 0.97, "density_g_per_cm3": 5.59, "volume_Å3_per_atom": 28.94, "magnetic_order": "none", "dimensions_of_bonding": 3, "is_polar": false, "nearest_neighbours_Å": {"Y–Se": 2.88, "La–Se": 2.94}, "neighbours": {"La": "6 Se at 2.94 to 3.08 Å [LaSe₆ octahedron, angles 83 to 100°]", "Y": "8 Se (2 at 2.88, 4 at 2.97 and 2 at 3.96 Å)", "Se1": "4 La at 2.94 Å and 2 Y at 3.96 Å", "Se2": "2 Y at 2.88 Å and 2 La at 2.97 Å", "Se3": "2 Y at 2.97 Å and 3 La (2 at 3.04 and 1 at 3.08 Å)"}, "lowest_mixture_of_other_formulas": [{"formula": "La3YSe6", "space_group": "Pnnm", "share_of_atoms": 0.476, "formation_energy_eV_per_atom": -2.327, "structure_is_by_analogy": true}, {"formula": "LaY2Se4", "space_group": "Cmcm", "share_of_atoms": 0.333, "formation_energy_eV_per_atom": -2.24, "structure_is_from": "Alexandria"}, {"formula": "LaSe", "space_group": "Fm-3m", "share_of_atoms": 0.191, "formation_energy_eV_per_atom": -2.274, "structure_is_from": "the Materials Project"}], "energy_above_that_mixture_meV_per_atom": 108}, "structure": {"cell": {"a": 4.049, "b": 14.19, "c": 14.105}, "sites": [["La", "8f", 0, 0.3692, 0.0735], ["Y", "4c", 0, 0.127, 0.25], ["Se", "4a", 0, 0, 0], ["Se", "4c", 0, 0.483, 0.25], ["Se", "8f", 0, 0.2819, 0.6267]], "relaxed_in": "r²SCAN+rVV10", "before_relaxation": {"source": "a calculated one from the Alexandria database", "space_group": "Cmcm", "cell": {"a": 4.065, "b": 14.271, "c": 14.204}, "sites": [["La", "8f", 0, 0.3697, 0.0735], ["Y", "4c", 0, 0.1281, 0.25], ["Se", "4a", 0, 0, 0], ["Se", "4c", 0, 0.4834, 0.25], ["Se", "8f", 0, 0.2809, 0.6264]]}}, "notes_on_the_results": {"notes": ["Through its 6 Se, La shares edges with 5 La and 5 Y, and corners with 3 La (La–Se–La 114 to 180°) and 2 Y. Through its 8 Se, Y shares faces with 2 Y, edges with 10 La, and corners with 4 La and 2 Y.", "No lower state came from starting with parallel spins."], "on_the_method": {"known_error": "On compounds with a large volume per atom in our tests, it missed measured formation enthalpies by 0.06 eV per atom and volumes by 1.7% on average. Its competing phases and elements may have used any of our builds. Put on one zero, their energies agreed within 0.13 meV per atom in nine of ten, but about one magnetic run in fifty ended in another state."}}, "run_times": {"relaxation_and_ground_state": ["The learned potential PET-MAD, first guess at the structure, which DFT may not use (14 atoms): 19 s on 4 vCPUs (AMD EPYC).", "r²SCAN+rVV10 single point, 2 runs (14 atoms): 28 s (80 k-points, light settings) and 54 s (24 k-points, spin-polarised) on 4 vCPUs (Intel Xeon).", "r²SCAN+rVV10 single point, 3 runs (14 atoms): from 16 s (240 k-points) to 19 s (80 k-points, spin-polarised, light settings) on 16 vCPUs (Intel Xeon), summing to 51 s.", "r²SCAN+rVV10 relaxation (14 atoms, 96 k-points, 5 steps): 22 s on 16 vCPUs (Intel Xeon).", "r²SCAN+rVV10 single point with band energies (14 atoms, 180 k-points, bands at 130 k-points): 28 s on 16 vCPUs (AMD EPYC).", "Together these used 34 vCPU-minutes."]}}